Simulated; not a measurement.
{"formula": "Y2Au2Sn", "space_group": "P4_2/mnm", "property": "relaxed structure and formation energy", "method": {"name": "r²SCAN", "program": "our DFT code", "known_error": "On alloys and other crystals with few anions or none in our tests, it missed measured formation enthalpies by 0.05 eV per atom and volumes by 1.5% on average. Its competing phases and elements may have used one too. Put on one zero, their energies agreed within 0.13 meV per atom in nine of ten, but about one magnetic run in fifty ended in another state."}, "notes": ["A learned potential took the relaxation's first steps, and DFT finished it. No distortion of lower symmetry was looked for, except any that an order of spins or orbitals brings, so the crystal may be unstable against one.", "The values with spin–orbit coupling rest on a further run, with no atom moved. All the others leave it out. In our tests on six compounds, our DFT code and VASP differed by 0.01 eV per atom on average in the coupling's effect on the formation energy.", "The hull is built from a list of measured and predicted phases of these elements, in the same method. Most of those were relaxed by a learned potential and then loosely by DFT, which in a few left the potential's cell as it was.", "In our tests the cohesive energies of 22 transition metals missed by 0.4 eV per atom on average, and a compound carries its elements' errors in proportion.", "The states at the Fermi level are averaged over about 0.1 eV.", "A label such as Y1 counts that element's sites, in the structure's order.", "The formation energy is relative to hcp Y (ferromagnetic in r²SCAN, unlike the real metal; the moments lower it by about 40 meV per atom), fcc Au and grey Sn.", "r²SCAN puts grey tin, the reference for Sn, about 0.1 eV per atom too far below white tin, the metal (against the real difference in Mehl et al., arXiv:2010.07168). So a metal's formation energy can be about 0.1 eV too high for each Sn atom, as our fit to measured intermetallics also finds, with a wide scatter. That changes its energy above the hull only where elemental Sn is a competing phase."], "caution": "Some of these results are doubtful; see the notes after them.", "values": {"formation_energy_eV_per_atom": -0.921, "energy_above_hull_meV_per_atom": 40, "cohesive_energy_eV_per_atom": 4.59, "band_gap_eV": 0.0, "states_at_fermi_level_per_eV_per_atom": 0.33, "unenhanced_sommerfeld_coefficient_mJ_per_K2_per_mol_of_atoms": 0.79, "density_g_per_cm3": 9.82, "volume_Å3_per_atom": 23.35, "magnetic_order": "none", "formation_energy_with_spin_orbit_eV_per_atom": -0.945, "band_gap_with_spin_orbit_eV": 0.0, "states_at_fermi_level_with_spin_orbit_per_eV_per_atom": 0.34, "dimensions_of_bonding": 3, "is_polar": false, "nearest_neighbours_Å": {"Au–Au": 2.83, "Y–Au": 2.92, "Au–Sn": 3.1}, "neighbours": {"Y1": "6 Au (2 at 2.92 and 4 at 3.07 Å), 4 Sn at 3.50 Å and 1 Y at 3.58 Å", "Y2": "6 Au (2 at 2.96 and 4 at 3.00 Å) and 4 Sn at 3.45 Å", "Au": "2 Au at 2.83 and 3.45 Å, 6 Y at 2.92 to 3.07 Å and 2 Sn at 3.10 Å", "Sn": "4 Au at 3.10 Å and 8 Y (4 at 3.45 and 4 at 3.50 Å)"}, "shortest_distances_of_other_pairs_Å": {"Sn–Sn": 3.78}, "lowest_mixture_of_other_formulas": [{"formula": "YAuSn", "space_group": "F-43m", "share_of_atoms": 0.6, "formation_energy_eV_per_atom": -0.963, "structure_is_by_analogy": true}, {"formula": "YAu", "space_group": "Cmcm", "share_of_atoms": 0.4, "formation_energy_eV_per_atom": -0.957, "structure_is_from": "the Materials Project"}], "energy_above_that_mixture_meV_per_atom": 40}, "structure": {"cell": {"a": 7.863, "c": 7.554}, "sites": [["Y", "4f", 0.1611, 0.1611, 0], ["Y", "4g", 0.3192, 0.6808, 0], ["Au", "8j", 0.3729, 0.3729, 0.2285], ["Sn", "4d", 0, 0.5, 0.25]], "relaxed_in": "r²SCAN", "before_relaxation": {"source": "a calculated one from the Materials Project", "space_group": "P4_2/mnm", "cell": {"a": 7.955, "c": 7.585}, "sites": [["Y", "4f", 0.1577, 0.1577, 0], ["Y", "4g", 0.3159, 0.6841, 0], ["Au", "8j", 0.3725, 0.3725, 0.222], ["Sn", "4d", 0, 0.5, 0.25]]}}, "notes_on_the_results": {"notes": ["The YAuSn in the mixture lies 51 meV per atom below a measured form, which is in space group P6_3mc (COD 1510305).", "Learned potentials relaxed some other structures of this formula and put them higher, and DFT didn't calculate them, so one may still be lower. The nearest is in space group P4/mbm, and is estimated to lie about 10 meV per atom higher.", "The relaxed crystal is itself among the listed phases, one from the Materials Project, and the Materials Project or the COD lists a sample in its space group.", "No lower state came from starting with parallel spins."]}, "run_times": {"relaxation_and_ground_state": ["Our DFT code, r²SCAN single point, 2 runs (20 atoms): 19 s (5×5×5 k-mesh, light settings) and 27 s (3×3×3 k-mesh, spin-polarised) on 4 vCPUs (AMD EPYC).", "Our DFT code, r²SCAN single point, 3 runs (20 atoms): from 11 s (5×5×5 k-mesh, spin-polarised, light settings) to 14 s (200 k-points) on 16 vCPUs (AMD EPYC), summing to 38 s.", "Our DFT code, r²SCAN relaxation (20 atoms, 5×5×5 k-mesh, 6 steps): 23 s on 16 vCPUs (AMD EPYC).", "Our DFT code, r²SCAN single point with band energies (20 atoms, 96 k-points, bands at 58 k-points): 16 s on 16 vCPUs (AMD EPYC).", "Our DFT code, r²SCAN single point with density of states (20 atoms, 36 k-points, 288-point k-mesh for the density of states): 15 s on 16 vCPUs (AMD EPYC).", "Our DFT code, r²SCAN+SOC single point with density of states (20 atoms, 36 k-points, 288-point k-mesh for the density of states): 51 s on 16 vCPUs (AMD EPYC).", "Together these used 41 vCPU-minutes."]}}